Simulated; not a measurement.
{"formula": "MgSiN2", "space_group": "Pna2_1", "property": "orbital make-up of the electronic states", "method": {"name": "r²SCAN, with Löwdin's projections of the states", "program": "our DFT code", "known_error": "In our tests on 61 crystals, our DFT code and VASP agreed within 0.05 eV on a centre and 1 point on a share nine times in ten, but another choice of orbitals often changes a share by 10 to 60% of itself, and typically moves a centre by 0.1 eV, or by 0.3 for an early metal's d and 0.7 for a metal's p."}, "notes": ["Our DFT code projects the states on free atoms' orbitals, made orthogonal by Löwdin's method, and our own script averages over energy, so counts and shares are approximate.", "A shell's centre is the mean energy of the middle 80% of its filled states, over all its element's atoms, and its marks are the means around their 10% and 90% points. Its count includes its share of the bonds, so a formally empty shell has one too.", "What a shell has below the lowest energy that is counted, as in the 2s bands of N, O and F, is left out, so its count can be short.", "Energies are from the valence-band top, and states are counted down to −12 eV. A shell may have gaps between its marks, so its centre is a mean and needn't be a level. Weight in a distant band can pull a mark far out, and the centre too.", "The shares of the highest filled and the lowest empty state are means over any states that are degenerate with them. Those within 0.3 eV can differ, since a flatter band nearby can outweigh that state.", "The remaining notes are on the crystal's structure and ground state.", "The gap in r²SCAN is typically 20 to 30% too narrow, by our tests."], "caution": "Some of these results are doubtful; see the notes after them.", "structure": {"cell": {"a": 5.271, "b": 6.454, "c": 4.985}, "sites": [["Mg", "4a", 0.0846, 0.1228, 0], ["Si", "4a", 0.0701, 0.6255, 0.0124], ["N", "4a", 0.0484, 0.5953, 0.3594], ["N", "4a", 0.1094, 0.1557, 0.423]], "relaxed_in": "r²SCAN", "starting_structure": "a calculated one from the Materials Project"}, "values": {"filled_shells": {"Si 3p": {"electrons_per_atom": 1.1, "centre_eV": -4.38, "lower_mark_eV": -6.3, "upper_mark_eV": -2.0}, "N 2p": {"electrons_per_atom": 4.7, "centre_eV": -2.58, "lower_mark_eV": -6.0, "upper_mark_eV": -0.6}}, "shares_within_0.3_eV_of_the_valence_band_top_percent": {"N 2p": 95, "Si 3p": 1, "the rest": 4}, "shares_within_0.3_eV_of_the_conduction_band_bottom_percent": {"N 2p": 4, "the rest": 96}, "shares_of_the_highest_filled_state_percent": {"N 2p": 96, "Si 3p": 1, "the rest": 3}, "shares_of_the_lowest_empty_state_percent": {"N 2p": 1, "the rest": 99}}, "ground_state": {"method": "r²SCAN", "program": "our DFT code", "energy_above_hull_meV_per_atom": 0, "magnetic_order": "none"}, "notes_on_the_results": {"notes": ["The rest of the states lies in shells that aren't named, such as most elements' outer s, or in no orbital, as between the atoms. At the conduction-band bottom it is so large that the named shells are a poor description. Most metals' empty p shells aren't projected on, so their neighbours' counts and shares take in part of that weight.", "The remaining notes are on the crystal's structure and ground state.", "Learned potentials relaxed some other structures of this formula and put them higher, and DFT didn't calculate them, so one may still be lower."]}, "run_times": {"this_property": ["Our DFT code, r²SCAN single point with density of states (16 atoms, 100 k-points, 1,089-point k-mesh for the density of states): 14 s on 16 vCPUs (AMD EPYC)."]}}